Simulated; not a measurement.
{"formula": "GdGaO3", "space_group": "R-3c", "property": "altermagnetism and spin splitting", "method": {"name": "r²SCAN", "program": "dft", "known_error": "Its classing of a given order agreed with a second analysis for all 137 antiferromagnets in our tests, so it is as sure as the calculated order and structure."}, "notes": ["In the calculated order, spins are opposed in all of the Gd–Gd pairs at 3.82 Å and in none at 5.35 Å. The real crystal's pattern can be another.", "The remaining notes are on the crystal's structure and ground state.", "The gap in r²SCAN is typically 20 to 30% too narrow, by our tests.", "r²SCAN can choose the wrong magnetic order, or give one to a crystal that really has none."], "caution": "The crystal's structure or ground state is in some doubt; see the notes after the results.", "values": {"is_altermagnet": false, "largest_spin_moment_within_a_sphere_μB": 6.86}, "structure": {"cell": {"a": 5.455, "c": 12.976}, "sites": [["Gd", "6a", 0, 0, 0.25], ["Ga", "6b", 0, 0, 0], ["O", "18e", 0.4154, 0, 0.25]], "relaxed_in": "r²SCAN", "starting_structure": "a calculated one from the Alexandria database"}, "ground_state": {"method": "r²SCAN", "program": "dft", "energy_above_hull_meV_per_atom": 63, "magnetic_order": "antiferromagnetic"}, "notes_on_the_results": {"notes": ["It isn't an altermagnet, since an inversion takes one spin's atoms to the other's, which makes the two spins' bands the same at every k-point. None of the orders that were searched is one.", "The remaining notes are on the crystal's structure and ground state.", "Another structure of this formula, one from the Materials Project in space group Pnma, lies 38 meV per atom below the crystal."]}}